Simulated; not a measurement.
{"formula": "Lu3SnC", "space_group": "Pm-3m", "property": "surface energy and work function", "of": {"face": "(1 1 1)", "termination": "half a plane of C, with Lu3Sn at 1.36 Å beneath it as cut"}, "method": {"name": "r²SCAN on a slab", "program": "dft", "known_error": "In our r²SCAN tests, work functions were 0.2 eV too low on average and up to 0.7 (37 faces of 16 crystals), and five elements' mean surface energies within 21% of measurement; compounds' are untested."}, "notes": ["The surface stress is rough: in our test on one face of a metal, it went from 0.8 to 1.9 N/m with the mesh and the thickness.", "The cut leaves half of one plane on each side, and a face that ends in a whole plane can have very different values.", "The cut breaks 15.5 Lu–Lu (3.34 Å), 15.5 Lu–Sn (3.34 Å) and 7.8 Lu–C (2.36 Å) bonds per nm², for the two new faces together.", "The slab is bare and stoichiometric. A learned potential (PET-OMat) chose its cut and starting positions, from which r²SCAN relaxed it. A reconstruction may have been missed, and no other thickness was tried.", "The values leave out spin–orbit coupling."], "structure": {"cell": {"a": 4.726}, "sites": [["Lu", "3c", 0, 0.5, 0.5], ["Sn", "1a", 0, 0, 0], ["C", "1b", 0.5, 0.5, 0.5]], "relaxed_in": "r²SCAN", "starting_structure": "a calculated one from the Materials Project", "slab": {"atoms": 60, "thickness_A": 16.4, "surface_cell": {"a": 6.68, "b": 11.58, "gamma": 90.0}}}, "values": {"surface_energy_J_per_m2": 1.71, "work_function_eV": 4.19, "tensile_surface_stress_averaged_over_directions_N_per_m": 0.9, "outer_atoms_move_out_from_slab_middle_A": {"C": -0.29}}, "ground_state": {"method": "r²SCAN", "program": "dft", "energy_above_hull_meV_per_atom": 0, "magnetic_order": "none"}, "notes_on_the_results": {"notes": ["Another cut of this face gives 1.75 J/m², as the mean of its two sides."]}, "run_times": {"this_property": ["The learned potential PET-OMat, first guess at the structure, which DFT may not use (5 atoms): 7 s on 4 vCPUs (AMD EPYC).", "The learned potential PET-OMat, screening and relaxations of candidate slabs, 3 runs (at most 112 atoms): from 25 s (1 face) to 94 s (7 faces) on 16 vCPUs (AMD EPYC), summing to 2.6 min.", "r²SCAN relaxation in a fixed cell, 4 runs (cell with vacuum): from 20 s (15 atoms, 64 k-points, 5 steps) to 2.9 min (60 atoms, 24 k-points, 7 steps) on 16 vCPUs (AMD EPYC), summing to 4.7 min.", "r²SCAN single point, 4 runs: from 26 s (5 atoms, 2,016 k-points) to 78 s (15 atoms, 144 k-points, cell with vacuum) on 4 vCPUs (AMD EPYC), summing to 3.4 min.", "r²SCAN single point, 4 runs: from 54 s (30 atoms, 81 k-points, cell with vacuum) to 2.4 min (60 atoms, 45 k-points, cell with vacuum) on 16 vCPUs (AMD EPYC), summing to 5.1 min.", "Together these used 3.6 vCPU-hours.", "These runs were for 4 cuts of its faces together."]}}